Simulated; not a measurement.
{"formula": "Tl5Te3", "space_group": "I4/mcm", "property": "orbital make-up of the electronic states", "method": {"name": "r²SCAN+rVV10, with Löwdin's projections of the states", "program": "our DFT code", "known_error": "In our tests on 61 crystals, our DFT code and VASP agreed within 0.05 eV on a centre and 1 point on a share nine times in ten, but another choice of orbitals often changes a share by 10 to 60% of itself, and typically moves a centre by 0.1 eV, or by 0.3 for an early metal's d and 0.7 for a metal's p."}, "notes": ["Our DFT code projects the states on free atoms' orbitals, made orthogonal by Löwdin's method, and our own script averages over energy, so counts and shares are approximate.", "A shell's centre is the mean energy of the middle 80% of its filled states, over all its element's atoms, and its marks are the means around their 10% and 90% points. Its count includes its share of the bonds, so a formally empty shell has one too.", "Energies are from the Fermi level, and states are counted down to −17 eV. A shell may have gaps between its marks, so its centre is a mean and needn't be a level. Weight in a distant band can pull a mark far out, and the centre too.", "Densities of states are of both spins, and are converged to about 5%, except beside narrow peaks and in dips. Those at the Fermi level are averaged over about 0.1 eV, so beside a steep edge they take in its tail.", "The rest of the states lies in shells that aren't named, such as most elements' outer s, or in no orbital, as between the atoms.", "These states are calculated without spin–orbit coupling, which would split Te 5p and Tl 6p."], "values": {"filled_shells": {"Tl 6s": {"electrons_per_atom": 1.7, "centre_eV": -5.02, "lower_mark_eV": -7.1, "upper_mark_eV": -1.1}, "Tl 6p": {"electrons_per_atom": 1.2, "centre_eV": null, "lower_mark_eV": null, "upper_mark_eV": -0.9}, "Te 5s": {"electrons_per_atom": 1.7, "centre_eV": -10.49, "lower_mark_eV": -11.8, "upper_mark_eV": -7.0}, "Te 5p": {"electrons_per_atom": 4.3, "centre_eV": -1.81, "lower_mark_eV": -5.2, "upper_mark_eV": -0.5}}, "states_at_the_fermi_level_per_eV_per_atom": 0.31, "mean_states_per_eV_per_atom_in_ranges_from_the_fermi_level": {"−1.5 to 0 eV": 0.74, "−0.3 to 0 eV": 0.31, "0 to 0.3 eV": 0.22, "0 to 1.5 eV": 0.11}, "shares_at_the_fermi_level_percent": {"Te 5p": 59, "Tl 6s": 24, "Tl 6p": 14, "Te 5s": 1, "the rest": 2}, "states_at_the_fermi_level_per_eV_per_atom_of_its_element": {"Tl 6s": 0.12, "Tl 6p": 0.067, "Te 5s": 0.011, "Te 5p": 0.48}}, "structure": {"cell": {"a": 8.961, "c": 12.635}, "sites": [["Tl", "4c", 0, 0, 0], ["Tl", "16l", 0.1477, 0.6477, 0.159], ["Te", "4a", 0, 0, 0.25], ["Te", "8h", 0.3414, 0.8414, 0]], "relaxed_in": "r²SCAN+rVV10", "starting_structure": "a measured one from the Crystallography Open Database"}, "ground_state": {"method": "r²SCAN+rVV10", "program": "our DFT code", "energy_above_hull_meV_per_atom": 0, "magnetic_order": "none"}, "notes_on_the_results": {"notes": ["Part of Tl 6p lies far down, among the s bands, which pull its lower mark down to −10.8 eV, and can pull its centre too, which comes out at −3.94 eV, so neither is given as a value.", "Within 1.5 eV of the Fermi level the density of states, per eV and atom and averaged over about 0.1 eV, is highest (1.01) at −1.10 eV. It stays above half of that from −2.98 to −0.33 eV, which reaches beyond those 1.5 eV. Within 1.5 eV of the Fermi level it is lowest (0.004) at +0.85 eV."]}, "run_times": {"this_property": ["Our DFT code, r²SCAN+rVV10 single point with density of states (16 atoms, 6×6×6 k-mesh, 11×11×11 k-mesh for the density of states): 78 s on 16 vCPUs (AMD EPYC)."]}}